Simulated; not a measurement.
{"material": "amorphous SiO₂/largely crystalline HfO₂ with an oxide layer of 75% B and 25% Sn", "family": "dipole layers between amorphous silica and largely crystalline hafnia", "design": {"dopant": "Sn", "codopant": "B", "share": 75}, "added_cations_1e14_per_cm2": {"B": 5.44, "Sn": 1.81}, "method": "Learned potentials made this structure. NEP89 quenched the two films, and PET-MAD relaxed them, and then, with every mass set to 25 u, melted the middle of the stack at 5000 K, held it at 3200 K for 4.5 ps, cooled it to 1400 K in 9 ps and then to 100 K, and relaxed it. r²SCAN at 500 eV (PAW, Γ point, dipole correction) then relaxed it for up to 12 steps, towards 0.12 eV/Å. Atoms tagged 0 stayed where the potentials put them, and those tagged 2 moved as one body. The undoped stacks' and crystalline oxides' values were calculated beforehand in the DFT code, with the same PAW files. A threshold shift is the vacuum step of a blank, which is the same stack with a layer of HfO₂, less this stack's.", "check_against_measurements": "This method missed its check: for six elements, differences between mean shifts were 0.32 V off, where 0.25 was allowed and predicting no change gives 0.44. That supports a large change's direction, and not its size. The other quantities are unchecked. No measured shift was compared for B. No measured shift was compared for Sn.", "limits": "There is no silicon channel, gate metal or fixed charge, and the layer was put at the interface by hand. The potentials have no explicit long-range electrostatics. PET-MAD's energies favour large dipoles more than r²SCAN's do, so it probably exaggerates differences between layers. The slab's free faces can set its gap. The melt's height is fixed by an assumed volume for each oxide, which the added thickness mostly repeats.", "note": "This is one small glass. Its step scatters from glass to glass by 0.6 to 1.2 V, depending on the layer, so only the mean of many is a prediction. A state's shares are as the DFT code divides it among the atoms, and another division would give other shares.", "zero_of_the_shifts": "The blank only adds HfO₂ to HfO₂, which should shift nothing, yet its vacuum step lies 0.26 ± 0.05 V from that of the stack with no layer, for an unknown cause. So the zero of these shifts is unsure by about that much, and those from the blank were mostly more negative than the measured ones. This layer's mean shift is negative from the blank and positive from the stack with no layer, so the calculation doesn't show which way it moves a threshold.", "threshold_shift_of_all_cells_V": {"mean": -0.013, "standard_error": 0.08, "cells": 111, "mean_from_the_stack_with_no_layer": 0.24}, "r2SCAN": {"vacuum_step_hafnia_less_silica_eV": -2.354, "slab_gap_eV": 4.188, "highest_filled_state_shares": {"Si": 0.01, "O": 0.94, "Hf": 0.02, "Sn": 0.01, "B": 0.01}, "lowest_empty_state_shares": {"Si": 0.0, "O": 0.4, "Hf": 0.59, "Sn": 0.0, "B": 0.0}, "threshold_shift_V": 0.422, "largest_force_left_eV_per_angstrom": 0.07, "dopants": {"B": {"effective_coordination_number": 3.1, "oxygen_bond_angstrom": 1.396, "share_of_its_oxygens_on_Si": 0.06, "share_of_its_oxygens_on_Hf": 0.76}, "Sn": {"effective_coordination_number": 5.31, "oxygen_bond_angstrom": 2.037, "share_of_its_oxygens_on_Si": 0.0, "share_of_its_oxygens_on_Hf": 0.82}}, "Si_O_Si_bridges": 47, "oxygens_on_one_Si": 2, "O_O_bonds": 0}, "structure_from_the_learned_potentials": {"cell_angstrom": [10.5, 10.5, 29.0], "elements": "Si O O O O Si Si O O O Si O Si O O Si Si O Si Si O O O O O O O Si O O Si O O O O O O O Si O Si Si O O Si O Si O O O O Si O O O O Si O O O Si O O Si O O Si O O Si Si Si O Hf Hf O O O O O O O O Hf O Hf O O O O O Hf O Hf O Hf O O O O O Hf Hf O O Hf Hf O O O O O Hf Hf O O O O Hf Hf O O O O Hf Hf O O O O Hf Hf O O Hf Hf O Hf Hf O O O Hf O O O O O O O Sn B O O B O O B B O O B B O Sn", "tags": "000001011011011100101010101100101100001101100101011011011110000110100100221222121111112221212121122121112212111222111122122112111222222112212211111111111111111111111", "positions_angstrom": [[2.89, 8.423, 5.858], [7.888, 6.806, 6.206], [8.286, 2.009, 7.185], [9.665, 8.575, 5.71], [4.387, 8.602, 5.283], [9.251, 1.907, 12.569], [6.776, 9.222, 8.74], [4.138, 3.284, 9.868], [0.234, 5.109, 12.639], [8.072, 8.752, 7.876], [10.262, 8.612, 11.4], [0.511, 5.295, 10.056], [1.938, 3.24, 6.925], [7.357, 10.457, 9.632], [8.446, 6.155, 13.468], [9.555, 5.962, 9.87], [1.843, 8.073, 8.399], [3.144, 2.26, 6.446], [7.844, 7.664, 13.155], [1.388, 6.0, 6.4], [6.178, 2.009, 10.61], [4.971, 0.527, 5.693], [1.189, 8.301, 12.17], [1.742, 9.541, 5.501], [8.621, 5.267, 11.016], [8.966, 5.626, 8.395], [9.8, 7.546, 10.234], [9.102, 4.968, 12.557], [0.643, 9.047, 7.858], [0.4, 2.81, 6.621], [0.388, 1.031, 10.179], [2.182, 4.626, 6.162], [4.05, 8.204, 11.705], [8.783, 3.421, 12.988], [7.006, 9.18, 5.448], [5.868, 2.868, 6.137], [1.496, 6.551, 7.932], [10.315, 5.756, 6.102], [2.537, 7.727, 11.43], [6.006, 8.238, 9.776], [8.16, 8.385, 6.282], [6.864, 0.621, 11.044], [7.985, 0.993, 12.131], [10.125, 0.452, 6.23], [8.85, 5.644, 6.771], [1.995, 1.384, 10.079], [0.329, 9.528, 6.32], [2.235, 8.197, 9.91], [4.987, 1.571, 8.197], [10.209, 2.044, 11.26], [2.498, 6.134, 11.638], [9.874, 1.693, 7.202], [10.491, 10.046, 10.682], [5.874, 10.032, 11.721], [2.157, 7.042, 5.423], [6.626, 7.472, 12.096], [5.606, 8.462, 11.343], [2.043, 3.635, 11.259], [9.077, 8.566, 12.512], [5.635, 9.435, 7.613], [4.702, 1.822, 6.604], [6.578, 3.609, 8.499], [3.113, 8.473, 7.475], [1.321, 5.049, 11.436], [10.047, 1.052, 13.726], [1.97, 3.516, 8.51], [2.558, 2.924, 9.909], [10.328, 1.296, 8.687], [8.047, 4.34, 6.307], [5.505, 2.653, 9.302], [7.188, 3.207, 7.029], [5.518, 9.542, 6.0], [3.501, 2.141, 21.89], [0.0, 0.671, 23.283], [5.234, 7.398, 17.933], [6.996, 2.14, 21.894], [5.246, 4.628, 23.659], [5.251, 7.069, 23.71], [2.432, 0.975, 15.725], [5.252, 9.878, 23.656], [1.869, 5.888, 19.736], [5.05, 8.465, 16.098], [5.914, 6.074, 16.395], [3.559, 10.119, 19.519], [6.757, 1.806, 18.838], [3.489, 4.677, 19.231], [10.497, 4.669, 21.702], [10.495, 7.392, 21.897], [0.006, 9.92, 21.698], [1.569, 1.107, 19.213], [1.753, 9.875, 23.653], [4.021, 1.843, 16.568], [3.498, 4.669, 21.704], [7.176, 5.293, 19.71], [10.498, 2.143, 21.896], [0.048, 4.848, 19.606], [2.93, 9.043, 17.715], [3.499, 7.39, 21.9], [8.746, 4.628, 23.658], [8.735, 3.609, 20.073], [7.003, 7.388, 21.891], [1.71, 7.43, 18.331], [6.751, 9.867, 15.746], [5.203, 5.814, 19.453], [1.753, 1.816, 23.706], [3.501, 0.67, 23.281], [2.272, 9.559, 15.82], [8.745, 7.073, 23.717], [5.481, 0.869, 15.59], [2.671, 3.072, 18.056], [8.966, 0.769, 19.089], [3.505, 9.915, 21.699], [6.999, 5.922, 23.286], [8.747, 3.258, 22.185], [5.164, 3.252, 19.973], [4.94, 3.561, 17.005], [7.124, 7.017, 18.509], [8.481, 0.217, 15.315], [6.998, 0.673, 23.285], [8.748, 8.508, 22.182], [8.968, 6.193, 19.984], [1.746, 4.625, 23.658], [8.753, 9.881, 23.65], [5.123, 8.779, 19.704], [8.674, 2.604, 18.199], [1.748, 8.506, 22.182], [9.086, 8.131, 16.369], [1.727, 3.416, 20.098], [7.632, 4.424, 18.006], [5.246, 1.821, 23.712], [5.248, 3.26, 22.184], [5.252, 8.506, 22.183], [1.742, 7.067, 23.712], [6.999, 9.918, 21.701], [10.494, 5.921, 23.288], [7.039, 10.283, 19.52], [3.414, 6.367, 17.826], [1.749, 3.258, 22.182], [3.496, 5.92, 23.289], [0.021, 6.234, 18.058], [8.747, 1.821, 23.712], [7.0, 4.666, 21.703], [0.1, 10.282, 19.681], [8.644, 8.93, 20.018], [7.183, 8.462, 14.37], [8.117, 2.685, 16.304], [1.032, 7.892, 16.228], [4.226, 0.74, 18.087], [1.871, 8.833, 20.049], [6.039, 4.762, 14.492], [6.677, 4.024, 16.237], [10.311, 8.495, 15.964], [3.387, 8.724, 14.461], [6.881, 9.506, 17.73], [5.551, 5.901, 15.063], [0.193, 3.078, 18.355], [0.102, 8.91, 18.316], [1.58, 2.583, 18.87], [9.662, 0.197, 14.729], [0.116, 9.703, 15.199], [4.724, 6.77, 14.41], [4.404, 7.975, 14.955], [5.644, 2.01, 19.624], [5.274, 0.84, 20.274], [8.998, 7.614, 18.367]]}, "structure_after_r2SCAN": {"cell_angstrom": [10.5, 10.5, 29.0], "elements": "Si O O O O Si Si O O O Si O Si O O Si Si O Si Si O O O O O O O Si O O Si O O O O O O O Si O Si Si O O Si O Si O O O O Si O O O O Si O O O Si O O Si O O Si O O Si Si Si O Hf Hf O O O O O O O O Hf O Hf O O O O O Hf O Hf O Hf O O O O O Hf Hf O O Hf Hf O O O O O Hf Hf O O O O Hf Hf O O O O Hf Hf O O O O Hf Hf O O Hf Hf O Hf Hf O O O Hf O O O O O O O Sn B O O B O O B B O O B B O Sn", "tags": "000001011011011100101010101100101100001101100101011011011110000110100100221222121111112221212121122121112212111222111122122112111222222112212211111111111111111111111", "positions_angstrom": [[2.89, 8.423, 5.858], [7.888, 6.806, 6.206], [8.286, 2.009, 7.185], [9.665, 8.575, 5.71], [4.387, 8.602, 5.283], [9.24, 1.966, 12.522], [6.776, 9.222, 8.74], [4.138, 3.311, 9.852], [0.238, 5.135, 12.636], [8.072, 8.752, 7.876], [10.285, 8.634, 11.374], [0.511, 5.289, 10.055], [1.938, 3.24, 6.925], [7.352, 10.458, 9.636], [8.464, 6.201, 13.486], [9.57, 5.984, 9.856], [1.843, 8.073, 8.399], [3.144, 2.26, 6.446], [7.864, 7.706, 13.138], [1.388, 6.0, 6.4], [6.145, 2.0, 10.608], [4.971, 0.527, 5.693], [1.199, 8.313, 12.167], [1.742, 9.541, 5.501], [8.627, 5.337, 11.021], [8.966, 5.626, 8.395], [9.846, 7.568, 10.202], [9.104, 5.02, 12.553], [0.643, 9.047, 7.858], [0.4, 2.81, 6.621], [0.393, 1.06, 10.172], [2.182, 4.626, 6.162], [4.056, 8.213, 11.704], [8.767, 3.471, 12.965], [7.006, 9.18, 5.448], [5.868, 2.868, 6.137], [1.496, 6.551, 7.932], [10.315, 5.756, 6.102], [2.545, 7.738, 11.424], [6.02, 8.237, 9.785], [8.16, 8.385, 6.282], [6.857, 0.628, 11.04], [7.982, 1.028, 12.12], [10.125, 0.452, 6.23], [8.85, 5.644, 6.771], [2.001, 1.4, 10.09], [0.329, 9.528, 6.32], [2.239, 8.202, 9.909], [4.987, 1.571, 8.197], [10.185, 2.1, 11.211], [2.499, 6.147, 11.632], [9.874, 1.693, 7.202], [10.512, 10.081, 10.694], [5.89, 10.029, 11.738], [2.157, 7.042, 5.423], [6.622, 7.474, 12.117], [5.612, 8.464, 11.345], [2.058, 3.65, 11.268], [9.086, 8.588, 12.467], [5.635, 9.435, 7.613], [4.702, 1.822, 6.604], [6.578, 3.609, 8.499], [3.113, 8.473, 7.475], [1.325, 5.058, 11.432], [10.074, 1.134, 13.669], [1.97, 3.516, 8.51], [2.564, 2.939, 9.91], [10.328, 1.296, 8.687], [8.047, 4.34, 6.307], [5.499, 2.661, 9.296], [7.188, 3.207, 7.029], [5.518, 9.542, 6.0], [3.632, 2.255, 21.783], [0.131, 0.785, 23.176], [5.387, 7.51, 17.872], [7.127, 2.255, 21.788], [5.376, 4.742, 23.553], [5.382, 7.183, 23.604], [2.486, 1.137, 15.704], [5.383, 9.992, 23.549], [2.006, 5.997, 19.61], [5.156, 8.575, 16.071], [6.07, 6.202, 16.308], [3.682, 10.259, 19.408], [6.885, 1.922, 18.739], [3.632, 4.784, 19.096], [10.628, 4.783, 21.596], [10.626, 7.506, 21.791], [0.136, 10.034, 21.592], [1.688, 1.23, 19.115], [1.884, 9.989, 23.547], [4.108, 2.012, 16.48], [3.629, 4.783, 21.597], [7.326, 5.393, 19.61], [10.629, 2.257, 21.79], [0.19, 4.962, 19.502], [2.998, 9.228, 17.614], [3.629, 7.504, 21.793], [8.877, 4.742, 23.552], [8.853, 3.723, 19.96], [7.134, 7.502, 21.785], [1.843, 7.552, 18.213], [6.813, 9.993, 15.675], [5.35, 5.906, 19.342], [1.883, 1.931, 23.599], [3.632, 0.785, 23.174], [2.319, 9.73, 15.735], [8.875, 7.187, 23.611], [5.554, 1.008, 15.524], [2.769, 3.201, 17.942], [9.096, 0.884, 19.002], [3.635, 10.029, 21.592], [7.13, 6.036, 23.18], [8.878, 3.372, 22.078], [5.283, 3.348, 19.871], [5.052, 3.715, 16.975], [7.269, 7.137, 18.456], [8.566, 0.319, 15.32], [7.128, 0.787, 23.179], [8.879, 8.622, 22.076], [9.112, 6.304, 19.899], [1.877, 4.739, 23.552], [8.883, 9.995, 23.544], [5.225, 8.893, 19.592], [8.793, 2.707, 18.09], [1.879, 8.62, 22.076], [9.208, 8.174, 16.273], [1.86, 3.533, 19.996], [7.795, 4.556, 17.891], [5.377, 1.935, 23.606], [5.378, 3.374, 22.078], [5.382, 8.62, 22.077], [1.873, 7.181, 23.605], [7.13, 10.032, 21.595], [10.625, 6.035, 23.181], [7.188, 10.411, 19.426], [3.556, 6.511, 17.73], [1.88, 3.373, 22.076], [3.626, 6.034, 23.183], [0.15, 6.354, 17.974], [8.877, 1.935, 23.605], [7.13, 4.78, 21.597], [0.236, 10.389, 19.572], [8.794, 9.042, 19.918], [7.237, 8.56, 14.335], [8.192, 2.8, 16.208], [1.156, 7.983, 16.115], [4.345, 0.942, 18.026], [1.977, 8.952, 19.948], [6.031, 4.856, 14.428], [6.775, 4.167, 16.157], [10.423, 8.562, 15.865], [3.512, 8.918, 14.436], [7.01, 9.624, 17.648], [5.594, 6.012, 15.006], [0.312, 3.181, 18.264], [0.22, 9.043, 18.185], [1.689, 2.702, 18.767], [9.722, 0.284, 14.678], [0.188, 9.79, 15.109], [4.722, 6.88, 14.414], [4.481, 8.112, 14.941], [5.759, 2.106, 19.514], [5.414, 0.941, 20.188], [9.135, 7.724, 18.271]]}, "run_times": ["melt and quench of 2 cells with the learned potential PET-MAD, 64 runs (165 atoms): 3,891 to 7,274 s each on 4 vCPUs (AMD EPYC).", "r²SCAN relaxation, 127 runs (165 atoms): 132 to 909 s each on 16 vCPUs (AMD EPYC, Intel Xeon).", "HSE06 single point, 4 runs (165 atoms): 714 to 772 s each on 16 vCPUs (Intel Xeon)."]}